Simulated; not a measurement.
{"material": "amorphous Si₂₁Ag₁₅Te₅₆Se₈", "nominal_atomic_percent": {"Ag": 15.0, "Se": 8.0, "Si": 21.0, "Te": 56.0}, "how_its_cells_were_made": "The learned potential PET-MAD-S 1.6 cooled 6 melts of about 100 atoms (starting temperature 1300 to 1700 K) at 15 to 19 K/ps, under 1 GPa and with its pressure corrected to DFT's, to 45% of their starting temperature, and then to 300 K in a few ps. VASP, in r²SCAN+rVV10 without spin, then relaxed each glass's atoms and volume at 0 K. The melts were cooled under a load, which was chosen to bring six trial glasses near their measured densities. So fast a quench leaves more disorder than a real glass has, and the composition may really crystallise or unmix.", "cell": "Number 5 of 6. One cell's values scatter about the glass's.", "atoms_in_the_cell": {"Ag": 14, "Se": 8, "Si": 20, "Te": 54}, "structure": {"method": "A learned potential's quench, last relaxed in r²SCAN+rVV10 by our DFT code.", "cubic_cell_side_angstrom": 14.36, "positions_angstrom": {"Ag": [[11.98, 1.11, 0.24], [7.33, 2.66, 1.26], [12.42, 6.26, 0.7], [0.23, 7.89, 9.06], [10.15, 8.61, 10.22], [1.99, 13.5, 9.74], [1.7, 3.21, 10.89], [4.49, 12.87, 11.06], [11.6, 4.66, 10.11], [4.79, 9.23, 9.86], [1.79, 8.47, 12.73], [5.41, 9.81, 7.19], [5.35, 10.6, 2.05], [11.53, 11.41, 1.99]], "Se": [[1.6, 11.84, 5.08], [2.05, 0.97, 3.48], [3.77, 12.76, 2.17], [7.29, 4.26, 9.4], [8.51, 2.58, 6.26], [13.9, 14.25, 10.62], [6.06, 6.79, 4.55], [9.97, 6.32, 11.47]], "Si": [[13.8, 12.64, 12.31], [8.62, 5.91, 2.21], [5.02, 13.45, 4.93], [5.38, 5.99, 6.61], [11.35, 13.14, 5.83], [8.9, 5.01, 6.14], [10.18, 7.58, 2.8], [2.37, 11.21, 2.98], [7.9, 5.51, 11.21], [5.11, 3.75, 13.37], [0.39, 2.23, 4.43], [7.39, 5.81, 7.74], [6.44, 10.4, 13.4], [7.59, 5.08, 4.18], [14.2, 1.88, 11.81], [12.99, 7.66, 5.28], [9.33, 7.5, 6.1], [2.72, 13.81, 5.06], [13.6, 10.74, 10.9], [6.67, 2.99, 4.98]], "Te": [[3.68, 5.11, 11.83], [0.45, 1.46, 14.28], [0.96, 4.57, 3.89], [3.25, 8.88, 3.51], [11.96, 2.93, 12.3], [5.15, 4.33, 1.46], [0.65, 10.63, 1.11], [6.06, 0.97, 3.49], [13.64, 8.37, 11.68], [0.95, 7.61, 6.31], [9.09, 12.88, 2.24], [0.85, 7.89, 2.24], [12.93, 13.5, 3.88], [5.87, 11.05, 4.75], [2.63, 0.59, 7.38], [11.27, 11.11, 10.01], [2.88, 10.55, 11.29], [3.82, 7.57, 7.8], [11.17, 8.77, 0.81], [4.21, 9.47, 14.06], [3.67, 1.21, 10.89], [2.13, 6.39, 0.07], [12.01, 5.96, 3.69], [1.02, 10.87, 9.07], [8.94, 13.21, 5.04], [9.31, 9.33, 4.41], [11.6, 7.54, 7.49], [6.02, 7.24, 11.53], [4.11, 1.47, 13.6], [7.55, 3.46, 12.72], [7.76, 9.68, 1.05], [13.02, 9.98, 4.32], [11.38, 0.46, 7.68], [14.21, 4.77, 13.68], [5.6, 14.3, 7.34], [8.73, 13.3, 12.57], [7.92, 8.3, 8.05], [9.03, 13.23, 8.37], [8.45, 0.65, 10.45], [0.71, 4.77, 6.91], [0.01, 5.09, 9.76], [6.64, 6.87, 0.94], [14.34, 1.77, 6.91], [12.5, 1.84, 3.37], [10.19, 4.43, 0.98], [12.16, 10.92, 7.01], [6.02, 12.01, 8.86], [9.59, 1.28, 1.7], [6.02, 12.88, 13.39], [4.53, 3.65, 6.23], [1.45, 13.1, 13.84], [11.78, 12.79, 13.74], [7.5, 9.71, 11.24], [11.21, 4.68, 7.32]]}}, "density": {"method": "The volume that VASP's r²SCAN+rVV10 gave after the learned potential's quench.", "known_error": "It was about 4% under the measured density in 32 chalcogenide glasses and films.", "g_per_cm3": 5.38}, "thermal_conductivity": {"method": "Calculated by the harmonic theory of Allen and Feldman, in r²SCAN+rVV10 without spin, by our plane-wave PAW DFT code. That relaxed the cell's atoms again at its volume, to 0.003 eV/Å, and found its force constants by perturbation theory, at 420 eV and Γ. They were interpolated to 4×4×4 wavevectors. The long-ranged forces of the Born charges are left out in this cell, where the filled and empty levels at that k-point, which may be a defect's, lie within 0.5 eV, and the levels there are smeared by 0.05 eV. A mode's diffusivity sums its couplings to the others by the heat flux, and we gave that sum's delta function a Gaussian's standard deviation of 0.34 meV, which is four spacings of the lower half of the modes. The modes have Bose–Einstein statistics, and the structure is frozen at every temperature. Anharmonicity, the long free paths of sound waves, any electrons' heat and a film's interfaces are left out.", "known_error": "It usually reads low, and it failed its check on changes. For about 35 chalcogenide glasses and films at room temperature, it gave a median of about 0.75 of the measured value, and 0.6 to 1.15 for eight in ten. Most bulk selenides read about 0.7, as did Ge₂Sb₂Te₅, the best-measured film, while one laboratory's films and two Te-rich glasses mostly read high. It followed the changes among bulk Ge–Ga–Se glasses, but among like tellurides it did worse than assuming none. Other temperatures are unchecked, and many such glasses soften or crystallise below 600 K.", "at_300_k_w_per_m_k": 0.157, "along_x_y_and_z_at_300_k_w_per_m_k": [0.155, 0.172, 0.143], "by_temperature_w_per_m_k": {"100 K": 0.146, "150 K": 0.152, "200 K": 0.155, "250 K": 0.156, "300 K": 0.157, "400 K": 0.157, "500 K": 0.158, "600 K": 0.158}}, "run_times": ["r²SCAN+rVV10 relaxation, perturbation theory and Allen–Feldman sums in our DFT code (96 atoms): 2,821 s on 16 vCPUs (AMD EPYC)."]}